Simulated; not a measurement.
{"formula": "CaIrIn4", "space_group": "Pmma", "property": "Mössbauer parameters", "of": {"nucleus": "193Ir"}, "method": {"name": "r²SCAN", "program": "dft", "known_error": "These runs use's own PAW data, which differ from the ground state's."}, "notes": ["Spin–orbit coupling is left out, which can move the gradients at and beside Ir and In. In our tests it moved some heavy elements' by next to nothing, and Bi's in Bi₂Se₃ by over half."], "values": {"sites": {"Ir": {"isomer_shift_mm_per_s": -0.41, "quadrupole_splitting_mm_per_s": -0.19, "Vzz_1e21_V_per_m2": -1.21, "asymmetry": 0.43, "Vzz_axis": "along a"}}}, "structure": {"cell": {"a": 8.701, "b": 4.266, "c": 7.492}, "sites": [["Ca", "2e", 0.25, 0, 0.4016], ["Ir", "2e", 0.25, 0, 0.8058], ["In", "2a", 0, 0, 0], ["In", "2f", 0.25, 0.5, 0.0669], ["In", "4j", 0.0652, 0.5, 0.6855]], "relaxed_in": "r²SCAN", "starting_structure": "a calculated one from the Materials Project"}, "ground_state": {"method": "r²SCAN", "program": "dft", "energy_above_hull_meV_per_atom": 0, "magnetic_order": "none"}, "notes_on_the_results": {"notes": ["The parameters are for atoms at rest. Velocities are for the γ ray of 73 keV. The splitting has the sign of eQVzz, for the ground level's tabulated quadrupole moment Q of +751 mb (Stone, IAEA, INDC(NDS)-0833, 2021).", "At Ir, a coarser mesh of k-points changes the quadrupole splitting by 0.02 mm/s.", "By Löwdin's projections in the DFT code, Ir's d orbitals hold 8.22 electrons, and dxy + dx²−y² − (dxz + dyz)/2 − dz² is +0.08, with z along the axis of Vzz. These counts move charge from anions to cations, so they compare only between sites with like neighbours, and to about 0.03 electron. A positive imbalance makes Vzz more positive, but uneven p orbitals, which aren't counted, often outweigh it.", "The isomer shift is against Ir metal, from the density at the nucleus by a straight line that is fitted to the measured shifts of 7 sites. So few sites make the known error itself unsure, and five of them are complex ions, which we calculated in salts of our own choice."]}, "run_times": {"this_property": ["r²SCAN single point with electric field gradients (12 atoms, 660 k-points): 64 s on 4 vCPUs (Intel Xeon).", "r²SCAN single point with electric field gradients on a coarser k-mesh as a check (12 atoms, 320 k-points): 43 s on 4 vCPUs (Intel Xeon).", "r²SCAN single point (12 atoms, 320 k-points): 13 s on 16 vCPUs (AMD EPYC).", "Together these used 11 vCPU-minutes."]}}